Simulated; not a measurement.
{"formula": "C10H4Fe2O7S", "space_group": "P-1", "property": "relaxed structure and formation energy", "method": {"name": "r²SCAN+rVV10", "program": "dft", "known_error": "On molecular and organic crystals with hydrogen in our tests, none with a Hubbard U, it put 14 formation energies 0.1 eV per atom below their measured enthalpies, and made volumes 5% too small, on average. Its competing phases and elements may have used any of our builds. Put on one zero, their energies agreed within 0.13 meV per atom in nine of ten, but about one magnetic run in fifty ended in another state."}, "notes": ["The hull is built from a list of measured and predicted phases of these elements, in the same method. Most of those were relaxed by a learned potential and then loosely by DFT, which in a few left the potential's cell as it was.", "In our tests the cohesive energies of 22 transition metals missed by 0.4 eV per atom on average, and a compound carries its elements' errors in proportion.", "The cohesive energy is relative to free atoms, and not to free molecules.", "An organic compound can lie far above the hull and still keep, since its bonds change only over high barriers.", "The groups are judged by their atoms' distances, and leave out bonds to metals.", "A label such as Fe1 counts that element's sites, in the structure's order.", "Our list of phases has no other structure of this formula, so none was compared.", "In a crystal of molecules, the gap in r²SCAN+rVV10 was typically 35 to 45% narrower than by G₀W₀ in our tests."], "structure": {"cell": {"a": 6.545, "b": 6.696, "c": 15.482, "alpha": 86.47, "beta": 87.25, "gamma": 64.09}, "sites": [["Fe", "2i", 0.0963, 0.2882, 0.2927], ["Fe", "2i", 0.2256, 0.0594, 0.1589], ["H", "2i", 0.2406, -0.0213, 0.4842], ["H", "2i", 0.4006, 0.7083, 0.4489], ["H", "2i", 0.5141, -0.0955, 0.4344], ["H", "2i", 0.5412, -0.047, 0.2791], ["C", "2i", 0.0381, 0.9393, 0.3352], ["C", "2i", 0.032, 0.4875, 0.7831], ["C", "2i", 0.0532, 0.1978, 0.067], ["C", "2i", 0.0742, 0.6054, 0.613], ["C", "2i", 0.254, 0.9499, 0.3465], ["C", "2i", 0.3044, 0.3699, 0.3211], ["C", "2i", 0.3329, 0.7792, 0.1357], ["C", "2i", 0.3586, 0.8829, 0.4337], ["C", "2i", 0.3655, -0.0164, 0.2709], ["C", "2i", 0.4549, 0.0977, 0.1087], ["O", "2i", 0.0542, 0.7126, 0.9917], ["O", "2i", 0.0619, 0.1355, 0.6152], ["O", "2i", 0.1252, 0.3362, 0.829], ["O", "2i", 0.1742, 0.5414, 0.5502], ["O", "2i", 0.413, 0.5915, 0.1265], ["O", "2i", 0.3995, 0.8825, 0.9287], ["O", "2i", 0.4404, 0.4217, 0.3405], ["S", "2i", 0.0869, 0.8971, 0.7638]], "relaxed_in": "r²SCAN+rVV10", "before_relaxation": {"source": "a measured one from the Crystallography Open Database", "space_group": "P-1", "cell": {"a": 6.727, "b": 6.935, "c": 15.956, "alpha": 89.43, "beta": 84.29, "gamma": 66.17}, "sites": [["Fe", "2i", 0.0812, 0.3078, 0.2924], ["Fe", "2i", 0.2198, 0.0747, 0.1595], ["H", "2i", 0.2047, 0.002, 0.4736], ["H", "2i", 0.4186, 0.7693, 0.4285], ["H", "2i", 0.4529, 0.0083, 0.4283], ["H", "2i", 0.4976, 0.0123, 0.2665], ["C", "2i", 0.0341, 0.9655, 0.3329], ["C", "2i", 0.047, 0.481, 0.7765], ["C", "2i", 0.0629, 0.1973, 0.0716], ["C", "2i", 0.0953, 0.5867, 0.6101], ["C", "2i", 0.2378, 0.9913, 0.3405], ["C", "2i", 0.2798, 0.4056, 0.3139], ["C", "2i", 0.3208, 0.8041, 0.1276], ["C", "2i", 0.3362, 0.938, 0.4226], ["C", "2i", 0.3468, 0.0206, 0.2656], ["C", "2i", 0.4509, 0.116, 0.1124], ["O", "2i", 0.028, 0.7274, 0.9838], ["O", "2i", 0.0576, 0.1141, 0.6196], ["O", "2i", 0.1328, 0.3443, 0.8178], ["O", "2i", 0.2007, 0.5229, 0.549], ["O", "2i", 0.3906, 0.6286, 0.1116], ["O", "2i", 0.4008, 0.8621, 0.918], ["O", "2i", 0.4073, 0.4651, 0.327], ["S", "2i", 0.083, 0.8912, 0.7587]]}}, "values": {"formation_energy_eV_per_atom": -0.49, "energy_above_hull_meV_per_atom": 321, "cohesive_energy_eV_per_atom": 5.46, "band_gap_eV": 2.67, "gap_is_direct": true, "least_direct_gap_eV": 2.67, "density_g_per_cm3": 2.07, "volume_Å3_per_atom": 12.69, "magnetic_order": "none", "covalent_groups_of_non_metals_per_formula_unit": {"C4H4OS": 1, "CO": 6}, "dimensions_of_bonding": 0, "is_polar": false, "nearest_neighbours_Å": {"H–C": 1.09, "C–O": 1.14, "C–C": 1.41, "Fe–C": 1.75, "C–S": 1.83}, "neighbours": {"Fe1": "5 C (3 at 1.76 to 1.78 and 2 at 2.07 to 2.17 Å), 1 S at 2.30 Å and 1 Fe at 2.54 Å [1 more C at 2.57 Å]", "Fe2": "4 C at 1.75 to 1.93 Å, 1 S at 2.23 Å and 1 Fe at 2.54 Å", "H1, H2, H3 and H4": "1 C at 1.09 Å", "C1": "1 O at 1.21 Å, 1 C at 1.46 Å (O–C–C 129°) and 1 S at 1.83 Å", "C2, C3, C4, C6, C7 and C10": "1 O at 1.14 to 1.15 Å and 1 Fe at 1.75 to 1.80 Å (O–C–Fe 174 to 179°)", "C5": "3 C (1 at 1.41, 1 at 1.46 and 1 at 1.50 Å) and 1 Fe at 2.17 Å", "C8": "3 H at 1.09 Å and 1 C at 1.50 Å", "C9": "1 H at 1.09 Å, 1 C at 1.41 Å and 2 Fe at 1.93 and 2.07 Å", "O1, O2, O3, O4, O5, O6 and O7": "1 C at 1.14 to 1.21 Å", "S": "1 C at 1.83 Å and 2 Fe at 2.23 and 2.30 Å"}, "lowest_mixture_of_other_formulas": [{"formula": "C", "share_of_atoms": 0.359}, {"formula": "H2O", "space_group": "R-3", "share_of_atoms": 0.25, "formation_energy_eV_per_atom": -1.067, "structure_is_from": "the Materials Project"}, {"formula": "CO2", "space_group": "Pa-3", "share_of_atoms": 0.172, "formation_energy_eV_per_atom": -1.384, "structure_is_from": "the Materials Project"}, {"formula": "Fe2O3", "space_group": "R-3c", "share_of_atoms": 0.156, "formation_energy_eV_per_atom": -1.735, "structure_is_from": "the Materials Project"}, {"formula": "FeS2", "space_group": "Pnnm", "share_of_atoms": 0.062, "formation_energy_eV_per_atom": -0.57, "structure_is_from": "the Materials Project"}], "energy_above_that_mixture_meV_per_atom": 321}, "measured": ["Measured at 298 K: a = 6.727 Å, b = 6.935 Å, c = 15.956 Å, α = 89.43°, β = 84.29° and γ = 66.17° (Organometallics, 2006; COD 4060595). The relaxed volume is 10.1% smaller. In the measured cell, the relaxed fractional coordinates put the farthest atom 0.68 Å from its measured place.", "Measured: volume 14.11 Å³/atom (298 K, diffraction)."], "notes_on_the_results": {"notes": ["DFT reaches this structure both by itself and after a learned potential has taken the relaxation's first steps. No distortion of lower symmetry was looked for, except any that an order of spins or orbitals brings, so the crystal may be unstable against one.", "Its volume ends 10% smaller than in the measured structure from which it began. The calculation leaves out thermal and zero-point expansion.", "The strongest bonds, judged by their lengths, form separate Fe₂H₄C₁₀O₇S groups, and the shortest contact between those is H–O at 2.35 Å. Between atoms other than H it is O–O at 3.02 Å.", "The formation energy is relative to ferromagnetic bcc Fe, H₂ molecules, graphite, O₂ molecules and orthorhombic S₈.", "The FeS₂ in the mixture lies 7 meV per atom below its usual form, which is in space group Pa-3 (COD 7700358).", "No lower state came from starting with parallel or opposed spins.", "The band gap is direct, at the zone-boundary point k = (0, 0, 0.5). The conduction bands are as low at Γ, to within 0.01 eV. Here k is in the reciprocal axes of the conventional cell."]}, "run_times": {"relaxation_and_ground_state": ["The learned potential PET-OMat, first guess at the structure, which DFT may not use (48 atoms): 25 s on 4 vCPUs (Intel Xeon).", "r²SCAN+rVV10 single point, 9 runs: from 8 s (48 atoms, 12 k-points, light settings) to 48 s (48 atoms, 32 k-points, spin-polarised, light settings) on 16 vCPUs, summing to 3.8 min.", "r²SCAN+rVV10 relaxation, 5 runs (48 atoms): from 8 s (12 k-points, 2 steps) to 65 s (18 k-points, 17 steps) on 16 vCPUs, summing to 2.7 min.", "r²SCAN+rVV10 single point with band energies, 2 runs (48 atoms, 24 k-points): 8 s (bands at 14 k-points) and 36 s (bands at 52 k-points) on 16 vCPUs.", "Together these used 2.0 vCPU-hours."]}}